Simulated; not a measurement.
{"formula": "Y2SeS2", "space_group": "Immm", "property": "large polarons", "method": {"name": "r²SCAN+rVV10, by Fröhlich's model and Feynman's solution of it, from the band masses, the Born charges and the vibrations at Γ, with the response to a field in r²SCAN", "program": "dft", "known_error": "In our tests on six simple semiconductors and halides, the electrons' coupling lay within 20% of the value that follows from measurements in five (listed by Devreese, arXiv:cond-mat/0004497) and was half of it in CuCl (whose measured phonon we took from memory), and holes, edges of d or f bands and compounds of Pb, Bi or Po weren't tested."}, "notes": ["Spin–orbit coupling is left out. Where an edge is made of the levels of Se, other than s levels, it can change that carrier's mass severalfold, and the other values change with the mass.", "Masses are in electron masses, at the polar phonons' energy from each band edge, and α is the Fröhlich coupling. The model leaves out short-range forces, which can trap a carrier whatever its α.", "Here k is in the reciprocal vectors of the cell that is given.", "The remaining notes are on the crystal's structure and ground state.", "The gap in r²SCAN+rVV10 is typically 20 to 30% too narrow, by our tests."], "structure": {"cell": {"a": 4.02, "b": 5.37, "c": 12.638}, "sites": [["Y", "4i", 0, 0, 0.1608], ["Se", "2b", 0, 0.5, 0.5], ["S", "4j", 0.5, 0, 0.306]], "relaxed_in": "r²SCAN+rVV10", "starting_structure": "a calculated one, made by putting other elements into a structure from the Materials Project or the Crystallography Open Database and relaxing it with the learned potential PET-OMat"}, "values": {"electron_frohlich_coupling": 1.41, "electron_polaron_binding_meV": 53, "electron_polaron_mass_m_e": 0.62, "hole_frohlich_coupling": 1.76, "hole_polaron_binding_meV": 66, "hole_polaron_mass_m_e": 1.0, "mean_longitudinal_polar_phonon_meV": 37}, "ground_state": {"method": "r²SCAN+rVV10", "program": "dft", "energy_above_hull_meV_per_atom": 14, "magnetic_order": "none"}, "notes_on_the_results": {"notes": ["ε∞ is 5.68 and ε₀ is 13.1, and 1/ε∞ − 1/ε₀, as a mean over directions, is 0.0991. The longitudinal polar modes that screen most lie between 28 and 45 meV.", "Electrons, at the zone-boundary point k = (0, 0, 1): the conductivity mass is 0.46, and α uses ⟨√m⟩² = 0.52. Summed over the polar modes, α is 1.41, and with a mean phonon of 37 meV the length √(ħ/2mω) is 14.1 Å. The polaron is bound by 52.6 meV, and its mass is 0.62. With the band's anisotropy, the coupling is taken to add to the polaron's mass as α = 1.63 would in a round band. By direction and band, the masses run from about 0.25 to 1.4 or more, so one mass stands for them only roughly.", "Holes, at the zone-boundary point k = (0, 0.5, 0.5): the conductivity mass is 0.70, and α uses ⟨√m⟩² = 0.81. Summed over the polar modes, α is 1.76, and with a mean phonon of 37 meV the length √(ħ/2mω) is 11.4 Å. The polaron is bound by 66.0 meV, and its mass is 1.0. With the band's anisotropy, the coupling is taken to add to the polaron's mass as α = 2.05 would in a round band. By direction and band, the masses run from about 0.37 to 2.1 or more, so one mass stands for them only roughly. Another valley at Γ, 0.07 eV further from the gap, is left out."]}, "run_times": {"this_property": ["r²SCAN+rVV10 finite-difference Γ-point phonons with their ground state (5 atoms, 135 k-points): 20 s on 16 vCPUs (AMD EPYC).", "r²SCAN DFPT permittivity and Born charges with their ground state (5 atoms, 135 k-points, further k-points of its own for the field's response): 33 s on 4 vCPUs (AMD EPYC).", "r²SCAN+rVV10 single point with band energies, 5 runs (5 atoms, 72 k-points): from 5 s (bands at 10 k-points) to 7 s (bands at 105 k-points) on 4 vCPUs (AMD EPYC), summing to 29 s.", "Together these used 9.5 vCPU-minutes."]}}